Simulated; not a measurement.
{"formula": "Zr3FeAl3Sn2", "space_group": "P-62m", "property": "orbital make-up of the electronic states", "method": {"name": "r²SCAN, with Löwdin's projections of the states", "program": "our DFT code", "known_error": "In our tests on 61 crystals, our DFT code and VASP agreed within 0.05 eV on a centre and 1 point on a share nine times in ten, but another choice of orbitals often changes a share by 10 to 60% of itself, and typically moves a centre by 0.1 eV, or by 0.3 for an early metal's d and 0.7 for a metal's p."}, "notes": ["Our DFT code projects the states on free atoms' orbitals, made orthogonal by Löwdin's method, and our own script averages over energy, so counts and shares are approximate.", "A shell's centre is the mean energy of the middle 80% of its filled states, over all its element's atoms, and its marks are the means around their 10% and 90% points. Its count includes its share of the bonds, so a formally empty shell has one too.", "Energies are from the Fermi level, and states are counted down to −12 eV, or −17 for Zr 4d, Al 3p, Sn 5s and Sn 5p. A shell may have gaps between its marks, so its centre is a mean and needn't be a level. Weight in a distant band can pull a mark far out, and the centre too.", "Densities of states are of both spins, and are converged to about 5%, except beside narrow peaks and in dips. Those at the Fermi level are averaged over about 0.1 eV, so beside a steep edge they take in its tail.", "The rest of the states lies in shells that aren't named, such as most elements' outer s, or in no orbital, as between the atoms. Most metals' empty p shells aren't projected on, so their neighbours' counts and shares take in part of that weight.", "These states are calculated without spin–orbit coupling, which would split Sn 5p.", "The remaining notes are on the crystal's structure and ground state.", "r²SCAN puts the magnetic metals Cr, Fe and Co too low in energy beside many of their compounds, so one that has been made can seem unstable, most of all where that element is among its competing phases.", "r²SCAN can give a metal moments that are too large, or that the real one lacks, and can choose the wrong order."], "values": {"filled_shells": {"Zr 4d": {"electrons_per_atom": 3.2, "centre_eV": -2.32, "lower_mark_eV": -5.7, "upper_mark_eV": -0.5}, "Fe 3d": {"electrons_per_atom": 6.9, "centre_eV": -2.07, "lower_mark_eV": -3.5, "upper_mark_eV": -1.0}, "Al 3p": {"electrons_per_atom": 2.2, "centre_eV": -3.88, "lower_mark_eV": -8.3, "upper_mark_eV": -1.3}, "Sn 5s": {"electrons_per_atom": 1.2, "centre_eV": -8.63, "lower_mark_eV": -10.1, "upper_mark_eV": -4.7}, "Sn 5p": {"electrons_per_atom": 3.0, "centre_eV": -3.45, "lower_mark_eV": -6.4, "upper_mark_eV": -1.5}}, "states_at_the_fermi_level_per_eV_per_atom": 0.44, "mean_states_per_eV_per_atom_in_ranges_from_the_fermi_level": {"−1.5 to 0 eV": 0.53, "−0.3 to 0 eV": 0.41, "0 to 0.3 eV": 0.61, "0 to 1.5 eV": 0.6}, "shares_at_the_fermi_level_percent": {"Zr 4d": 59, "Fe 3d": 19, "Al 3p": 11, "Sn 5p": 4, "the rest": 7}, "states_at_the_fermi_level_per_eV_per_atom_of_its_element": {"Zr 4d": 0.77, "Fe 3d": 0.75, "Al 3p": 0.14, "Sn 5s": 0.008, "Sn 5p": 0.078}}, "structure": {"cell": {"a": 7.003, "c": 4.036}, "sites": [["Zr", "3f", 0.37, 0, 0], ["Fe", "1a", 0, 0, 0], ["Al", "3g", 0.7762, 0, 0.5], ["Sn", "2d", "1/3", "2/3", 0.5]], "relaxed_in": "r²SCAN", "starting_structure": "a calculated one from the Alexandria database"}, "ground_state": {"method": "r²SCAN", "program": "our DFT code", "energy_above_hull_meV_per_atom": 94, "magnetic_order": "antiferromagnetic"}, "notes_on_the_results": {"notes": ["Within 1.5 eV of the Fermi level the density of states, per eV and atom and averaged over about 0.1 eV, is highest (1.18) at −1.20 eV. It stays above half of that from −2.08 to −1.07 eV, which reaches beyond those 1.5 eV. Within 1.5 eV of the Fermi level it is lowest (0.23) at −0.70 eV."]}, "run_times": {"this_property": ["Our DFT code, r²SCAN single point with density of states (18 atoms, 180 k-points, 968-point k-mesh for the density of states, spin-polarised): 1.8 min on 16 vCPUs (Intel Xeon)."]}}